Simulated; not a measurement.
{"formula": "TiNi9Ga2", "space_group": "P4/mmm", "property": "magnetic ground state among collinear orders", "method": {"name": "r²SCAN", "program": "dft", "known_error": "On metals of V to Ni other than oxides and halides in our tests, it told rightly whether a magnet has a net moment or is an antiferromagnet in 82 of 96, made strong magnets' net moments 14% too large on average, and gave moments to 13 of 22 that have no magnetic order. Its competing phases and elements may have used any of our builds. Put on one zero, their energies agreed within 0.13 meV per atom in nine of ten, but about one magnetic run in fifty ended in another state."}, "notes": ["The moments are spins alone, and a site's is that within a sphere whose radius is about 0.4 of its atom's shortest bond.", "A label such as Ni1 counts that element's sites, in the structure's order.", "Moments that are too large can reverse the polarisation's sign, as they do in iron.", "In our tests r²SCAN made most magnetic metals' net moments too large, a few by over half. A weak moment can be several times too large, and even a large one may not be real."], "caution": "Some of these results are doubtful; see the notes after them.", "structure": {"cell": {"a": 3.557, "c": 10.587}, "sites": [["Ti", "1a", 0, 0, 0], ["Ni", "1c", 0.5, 0.5, 0], ["Ni", "2e", 0, 0.5, 0.5], ["Ni", "2h", 0.5, 0.5, 0.3349], ["Ni", "4i", 0, 0.5, 0.1685], ["Ga", "2g", 0, 0, 0.3353]], "relaxed_in": "r²SCAN", "starting_structure": "a calculated one from the Alexandria database"}, "values": {"magnetic_order": "ferromagnetic", "kind_of_order_is_decided_in_this_method": false, "net_moment_μB_per_formula_unit": 1.7, "magnetisation_T": 0.15, "site_moments_μB": {"Ti": -0.1, "Ni1": 0.09, "Ni2": 0.33, "Ni3": 0.31, "Ni4": 0.2}, "spin_polarisation_at_fermi_level_percent": -73, "list_of_orders": [{"order": "parallel spins", "energy_meV_per_magnetic_atom": 0}, {"order": "spins opposed in none of the Ni3–Ni3 pairs at 3.50 Å and 1/5 of the Ni4–Ni4 pairs at 3.56 Å", "energy_meV_per_magnetic_atom": 1.6}, {"order": "spins opposed in all of the Ni3–Ni3 pairs at 3.50 Å and none of the Ni4–Ni4 pairs at 3.56 Å (0.3 μB on only 7/9 of the Ni)", "energy_meV_per_magnetic_atom": 7.1}]}, "ground_state": {"method": "r²SCAN", "program": "dft", "energy_above_hull_meV_per_atom": 0}, "notes_on_the_results": {"notes": ["By their coarse meshes of k-points, the list's energies can be several meV off.", "The polarisation is averaged over about 0.1 eV, and is negative since it favours the minority spin.", "The magnetic order is undecided, since the lowest states are too close to rank with confidence. One of them has opposed spins and no net moment, and the values are for another. DFT often gives a metal weak moments that the real one lacks, so this one's may not be real.", "This is the lowest state found from 57 collinear starts. The list's distances and energies, per magnetic atom, are from rougher runs with fewer k-points, on the structure relaxed from parallel spins. The list leaves out further states, from +10.5 up. The atoms that count as magnetic here are 8/9 of the Ni."]}}